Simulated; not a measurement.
{"formula": "C14H17BrN2", "space_group": "P2_1", "property": "relaxed structure and formation energy", "method": {"name": "r²SCAN+rVV10", "program": "dft", "known_error": "On molecular and organic crystals with hydrogen in our tests, none with a Hubbard U, it put 14 formation energies 0.1 eV per atom below their measured enthalpies, and made volumes 5% too small, on average. Its competing phases and elements may have used any of our builds. Put on one zero, their energies agreed within 0.13 meV per atom in nine of ten, but about one magnetic run in fifty ended in another state."}, "notes": ["The hull is built from a list of measured and predicted phases of these elements, in the same method. Most of those were relaxed by a learned potential and then loosely by DFT, which in a few left the potential's cell as it was.", "The formation energy leaves out zero-point energy, which matters with so much hydrogen, and in our tests those of compounds rich in N–H bonds lay 0.06 to 0.19 eV per atom below their measured enthalpies.", "The cohesive energy is relative to free atoms, and not to free molecules.", "An organic compound can lie far above the hull and still keep, since its bonds change only over high barriers.", "The groups are judged by their atoms' distances, and leave out bonds to metals.", "A label such as C1 counts that element's sites, in the structure's order.", "The formation energy is relative to graphite, H₂ molecules, N₂ molecules and solid Br₂.", "Our list of phases has no other structure of this formula, so none was compared.", "In a crystal of molecules, the gap in r²SCAN+rVV10 was typically 35 to 45% narrower than by G₀W₀ in our tests."], "values": {"formation_energy_eV_per_atom": -0.105, "energy_above_hull_meV_per_atom": 138, "cohesive_energy_eV_per_atom": 4.77, "band_gap_eV": 3.92, "gap_is_direct": true, "least_direct_gap_eV": 3.92, "density_g_per_cm3": 1.49, "volume_Å3_per_atom": 9.6, "magnetic_order": "none", "covalent_groups_of_non_metals_per_formula_unit": {"C14H17N2": 1}, "dimensions_of_bonding": 0, "is_polar": true, "nearest_neighbours_Å": {"H–N": 1.02, "C–H": 1.08, "C–C": 1.39, "H–Br": 2.26}, "neighbours": {"C1, C2, C3, C4, C6, C8, C9, C11, C13 and C14": "1 H at 1.08 to 1.09 Å and 2 C at 1.39 to 1.40 Å (C–C–C 120 to 121°)", "C5 and C12": "3 C at 1.39 to 1.52 Å", "C7 and C10": "1 H at 1.09 to 1.10 Å, 1 N at 1.46 to 1.49 Å and 2 C at 1.51 to 1.55 Å", "H1, H2, H3, H4, H5, H6, H8, H10, H13, H14, H15 and H16": "1 C at 1.08 to 1.10 Å", "H7": "1 N at 1.02 Å, facing 1 Br at 2.64 Å (N–H···Br 141°)", "H9, H12 and H17": "1 N at 1.03 to 1.04 Å, facing 1 Br at 2.26 to 2.47 Å (N–H···Br 138 to 168°)", "H11": "1 N at 1.02 Å", "N1": "2 H at 1.02 Å (107° apart) and 1 C at 1.46 Å", "N2": "3 H (1 at 1.03 and 2 at 1.04 Å) and 1 C at 1.49 Å", "Br": "2 H at 2.26 and 2.28 Å (76° apart)"}, "lowest_mixture_of_other_formulas": [{"formula": "CH4", "space_group": "I-43m", "share_of_atoms": 0.368, "formation_energy_eV_per_atom": -0.258, "structure_is_from": "the Materials Project"}, {"formula": "C", "share_of_atoms": 0.338}, {"formula": "NH4Br", "space_group": "P-43m", "share_of_atoms": 0.176, "formation_energy_eV_per_atom": -0.6, "structure_is_from": "the Materials Project"}, {"formula": "NH3", "space_group": "P2_13", "share_of_atoms": 0.118, "formation_energy_eV_per_atom": -0.365, "structure_is_from": "the Materials Project"}], "energy_above_that_mixture_meV_per_atom": 138}, "structure": {"cell": {"a": 6.092, "b": 7.743, "c": 13.931, "beta": 96.41}, "sites": [["C", "2a", -0.0087, 0, 0.0805], ["C", "2a", 0.0686, 0.9848, 0.178], ["C", "2a", 0.1313, 0.9658, 0.0103], ["C", "2a", 0.2824, 0.5146, 0.2321], ["C", "2a", 0.2865, 0.9356, 0.2064], ["C", "2a", 0.2891, 0.904, 0.7111], ["C", "2a", 0.3108, 0.7511, 0.3551], ["C", "2a", 0.3474, 0.9136, 0.0381], ["C", "2a", 0.3704, 0.3784, 0.184], ["C", "2a", 0.378, 0.9246, 0.3119], ["C", "2a", 0.3769, 0.0416, 0.6635], ["C", "2a", 0.4079, 0.5979, 0.3083], ["C", "2a", 0.4144, 0.8233, 0.7878], ["C", "2a", 0.4234, 0.898, 0.1355], ["H", "2a", 0.0398, 0.5147, 0.7673], ["H", "2a", 0.0729, 0.9803, 0.9344], ["H", "2a", 0.1144, 0.5576, 0.2109], ["H", "2a", 0.1772, 0.541, 0.9413], ["H", "2a", 0.1305, 0.7411, 0.3469], ["H", "2a", 0.1227, 0.8606, 0.6869], ["H", "2a", 0.1563, 0.0622, 0.385], ["H", "2a", 0.2706, 0.3132, 0.1255], ["H", "2a", 0.2804, 0.8417, 0.4919], ["H", "2a", 0.2747, 0.1042, 0.6046], ["H", "2a", 0.3455, 0.1809, 0.3423], ["H", "2a", 0.3469, 0.6346, 0.4908], ["H", "2a", 0.3462, 0.7165, 0.8251], ["H", "2a", 0.4078, 0.3568, 0.8429], ["H", "2a", 0.4569, 0.8864, 0.9838], ["H", "2a", 0.4412, 0.4238, 0.6845], ["H", "2a", 0.4573, 0.2882, 0.522], ["N", "2a", 0.3184, 0.0655, 0.3735], ["N", "2a", 0.378, 0.7538, 0.4613], ["Br", "2a", 0.1163, 0.407, 0.5076]], "relaxed_in": "r²SCAN+rVV10", "before_relaxation": {"source": "a measured one from the Crystallography Open Database", "space_group": "P2_1", "cell": {"a": 6.175, "b": 8.049, "c": 14.006, "beta": 96.08}, "sites": [["C", "2a", 0.007, 0, 0.0841], ["C", "2a", 0.0814, 0.982, 0.1802], ["C", "2a", 0.1443, 0.9675, 0.0157], ["C", "2a", 0.2775, 0.5174, 0.2349], ["C", "2a", 0.2914, 0.9313, 0.2086], ["C", "2a", 0.3005, 0.9108, 0.7108], ["C", "2a", 0.3082, 0.7491, 0.3553], ["C", "2a", 0.3528, 0.9175, 0.0425], ["C", "2a", 0.3642, 0.383, 0.1889], ["C", "2a", 0.3791, 0.915, 0.3144], ["C", "2a", 0.3854, 0.0467, 0.6654], ["C", "2a", 0.4036, 0.6002, 0.3082], ["C", "2a", 0.4264, 0.8306, 0.7836], ["C", "2a", 0.427, 0.8972, 0.1388], ["H", "2a", 0.021, 0.5006, 0.768], ["H", "2a", 0.094, 0.9766, 0.944], ["H", "2a", 0.124, 0.5576, 0.219], ["H", "2a", 0.132, 0.5266, 0.935], ["H", "2a", 0.141, 0.7396, 0.3446], ["H", "2a", 0.145, 0.8976, 0.693], ["H", "2a", 0.173, 0.0526, 0.383], ["H", "2a", 0.287, 0.3286, 0.137], ["H", "2a", 0.304, 0.8186, 0.494], ["H", "2a", 0.308, 0.0946, 0.616], ["H", "2a", 0.342, 0.1376, 0.347], ["H", "2a", 0.342, 0.6646, 0.4859], ["H", "2a", 0.358, 0.7486, 0.82], ["H", "2a", 0.433, 0.3576, 0.844], ["H", "2a", 0.434, 0.8916, 0.999], ["H", "2a", 0.461, 0.4216, 0.683], ["H", "2a", 0.492, 0.2626, 0.523], ["N", "2a", 0.3199, 0.0507, 0.3768], ["N", "2a", 0.3694, 0.7481, 0.461], ["Br", "2a", 0.1236, 0.3996, 0.5052]]}}, "measured": ["Measured at 293 K: a = 6.175 Å, b = 8.049 Å, c = 14.006 Å and β = 96.08° (Ferguson et al., Acta Crystallographica C, 1992; COD 2000416). The relaxed volume is 5.7% smaller. In the measured cell, the relaxed fractional coordinates put every atom but H within 0.13 Å of its measured place, and every H within 0.35 Å. A measured place of H is often rough, above all where it was found with X-rays, which hardly see H and put it too near the atom that it is bonded to."], "notes_on_the_results": {"notes": ["DFT reaches this structure both by itself and after a learned potential has taken the relaxation's first steps. No distortion of lower symmetry was looked for, except any that an order of spins or orbitals brings, so the crystal may be unstable against one.", "Its volume ends 6% smaller than in the measured structure from which it began. The calculation leaves out thermal and zero-point expansion.", "The strongest bonds, judged by their lengths, form separate C₁₄H₁₇N₂ groups and single Br atoms, and the shortest contact between those is H–Br at 2.26 Å. Between atoms other than H it is N–N at 3.15 Å.", "No moments survive from a start with parallel spins.", "The band gap is direct, at Γ. The valence bands are as high at the zone-boundary point k = (0, 0, 0.5), to within 0.01 eV. Here k is in the reciprocal axes of the conventional cell."]}, "run_times": {"relaxation_and_ground_state": ["The learned potential PET-MAD, first guess at the structure, which DFT may not use (68 atoms): 78 s on 4 vCPUs (AMD EPYC).", "r²SCAN+rVV10 single point, 2 runs (68 atoms, 18 k-points, spin-polarised): 17 to 19 s each on 16 vCPUs.", "r²SCAN+rVV10 relaxation, 3 runs (68 atoms): from 24 s (12 k-points, 10 steps) to 43 s (18 k-points, 12 steps) on 16 vCPUs (AMD EPYC), summing to 94 s.", "r²SCAN+rVV10 single point with band energies, 2 runs (68 atoms, 16 k-points): 31 s (bands at 55 k-points) and 35 s (bands at 16 k-points) on 16 vCPUs.", "Together these used 57 vCPU-minutes."]}}